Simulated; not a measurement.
{"formula": "CsPbBr3", "space_group": "Pnma", "property": "the gap in a hybrid made for molecules, with unscreened exchange at long range", "method": {"name": "a long-range corrected hybrid, starting from the crystal as relaxed in r²SCAN+rVV10", "program": "dft", "settings": {"hybrid": "CAM-B3LYP"}, "run_in": "CAM-B3LYP", "as_run": ["The DFT code calculated the crystal as relaxed in r²SCAN+rVV10, with no atom moved, in CAM-B3LYP, which has 19% exact exchange at short range and 65% at long range, with parameters fitted to molecules."], "in_general": "CAM-B3LYP (Yanai et al., 2004) and LC-ωPBE (Vydrov and Scuseria, 2006) lack a crystal's screening. Spin–orbit coupling and zero-point motion are left out. Allowing for those, in our tests CAM-B3LYP's gaps were 1 to 3 eV too wide in semiconductors and main-group oxides, and LC-ωPBE's 4 to 5, reaching 5 and 7 with partly filled d shells. CAM-B3LYP was within about 1 eV in alkali halides and alkaline-earth fluorides. The DFT code gives the levels and the moments. Our own scripts find the band edges, taking levels between the k-mesh's points from a like hybrid of shorter range.", "caveats": ["Spin–orbit coupling, which is left out, may narrow this gap. In our tests on 186 insulators with lead, pooled over methods from PBE and r²SCAN to hybrids and G₀W₀, it took 0.3 eV off the gap in the median, and up to 1.4."]}, "notes": ["The DFT code calculated the crystal as relaxed in r²SCAN+rVV10, with no atom moved, in CAM-B3LYP, which has 19% exact exchange at short range and 65% at long range, with parameters fitted to molecules."], "values": {"band_gap_by_CAM-B3LYP_in_eV": 5.1}, "structure": {"cell": {"a": 8.434, "b": 11.736, "c": 7.909}, "sites": [["Cs", "4c", 0.0727, 0.25, 0.4746], ["Pb", "4a", 0, 0, 0], ["Br", "4c", 0.4958, 0.25, 0.57], ["Br", "8d", 0.196, 0.5362, 0.6891]], "relaxed_in": "r²SCAN+rVV10", "starting_structure": "a measured one from the Crystallography Open Database"}, "notes_on_the_results": {"notes": ["Band gap (CAM-B3LYP): 5.10 eV, direct, at Γ. Spin–orbit coupling, which is left out, may narrow this gap. In our tests on 186 insulators with lead, pooled over methods from PBE and r²SCAN to hybrids and G₀W₀, it took 0.3 eV off the gap in the median, and up to 1.4. r²SCAN+rVV10's own gap is 2.34 eV, and direct."]}, "run_times": {"this_calculation": ["CAM-B3LYP single point (20 atoms, 18 k-points): 1.7 min on 32 vCPUs (AMD EPYC).", "The DFT code, double-range-separated hybrid single point with band energies (20 atoms, 18 k-points, bands at 3 k-points): 2.6 min on 32 vCPUs (AMD EPYC).", "Together these used 2.3 vCPU-hours."]}}